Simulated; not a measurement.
{"material": "amorphous SiO₂/largely crystalline HfO₂ with an oxide layer of 50% Al and 50% Tc", "family": "dipole layers between amorphous silica and largely crystalline hafnia", "design": {"dopant": "Tc", "codopant": "Al", "share": 50}, "added_cations_1e14_per_cm2": {"Al": 3.63, "Tc": 3.63}, "method": "Learned potentials made this structure. NEP89 quenched the two films, and PET-MAD relaxed them, and then, with every mass set to 25 u, melted the middle of the stack at 5000 K, held it at 3200 K for 4.5 ps, cooled it to 1400 K in 9 ps and then to 100 K, and relaxed it. r²SCAN at 500 eV (PAW, Γ point, dipole correction) then relaxed it for up to 12 steps, towards 0.12 eV/Å. Atoms tagged 0 stayed where the potentials put them, and those tagged 2 moved as one body. The undoped stacks' and crystalline oxides' values were calculated beforehand in the DFT code, with the same PAW files. A threshold shift is the vacuum step of a blank, which is the same stack with a layer of HfO₂, less this stack's. In trials with Tc alone, no chain of bonds joined the silica to the hafnia in 8 of 11 cells. The shift of such a cell is that of two separate faces with the oxide between them, and not of a bonded gate stack.", "check_against_measurements": "This method missed its check: for six elements, differences between mean shifts were 0.32 V off, where 0.25 was allowed and predicting no change gives 0.44. That supports a large change's direction, and not its size. The other quantities are unchecked. Measured with Al alone, in other stacks: +40 mV for each 10¹⁴/cm² (Suarez-Segovia et al., IEEE Electron Device Letters), and +0.12 V for 0.56 nm of its oxide (Zheng et al., IEEE Transactions on Electron Devices, 2022). No measured shift was compared for Tc.", "limits": "There is no silicon channel, gate metal or fixed charge, and the layer was put at the interface by hand. The potentials have no explicit long-range electrostatics. PET-MAD's energies favour large dipoles more than r²SCAN's do, so it probably exaggerates differences between layers. The slab's free faces can set its gap. The melt's height is fixed by an assumed volume for each oxide, which the added thickness mostly repeats.", "note": "This is one small glass. Its step scatters from glass to glass by 0.6 to 1.2 V, depending on the layer, so only the mean of many is a prediction. A state's shares are as the DFT code divides it among the atoms, and another division would give other shares.", "zero_of_the_shifts": "The blank only adds HfO₂ to HfO₂, which should shift nothing, yet its vacuum step lies 0.26 ± 0.05 V from that of the stack with no layer, for an unknown cause. So the zero of these shifts is unsure by about that much, and those from the blank were mostly more negative than the measured ones.", "r2SCAN": {"vacuum_step_hafnia_less_silica_eV": -0.44, "slab_gap_eV": 1.535, "highest_filled_state_shares": {"O": 0.94, "Si": 0.0, "Hf": 0.04, "Al": 0.01, "Tc": 0.0}, "lowest_empty_state_shares": {"O": 0.46, "Si": 0.0, "Hf": 0.01, "Al": 0.01, "Tc": 0.51}, "threshold_shift_V": -1.4, "largest_force_left_eV_per_angstrom": 0.122, "dopants": {"Al": {"effective_coordination_number": 4.25, "oxygen_bond_angstrom": 1.791, "share_of_its_oxygens_on_Si": 0.41, "share_of_its_oxygens_on_Hf": 0.41}, "Tc": {"effective_coordination_number": 4.06, "oxygen_bond_angstrom": 1.738, "share_of_its_oxygens_on_Si": 0.11, "share_of_its_oxygens_on_Hf": 0.44}}, "Si_O_Si_bridges": 44, "oxygens_on_one_Si": 8, "O_O_bonds": 0}, "structure_from_the_learned_potentials": {"cell_angstrom": [10.5, 10.5, 31.0], "elements": "O Si O Si O O Si Si O Si O Si O O O O Si O O O O Si Si O O O Si O O O O O Si O O O O Si O O O O Si O O Si Si Si O O O Si O O Si O O O O O O Si Si O O O O O Si Si Si Si O Hf O O Hf O O O Hf Hf O O O Hf O Hf O Hf O O Hf O O O O Hf O O O O O Hf Hf O O Hf Hf O O Hf Hf O Hf O O Hf O O O O O O O O Hf O Hf O Hf O O O O O O Hf O O O Hf Hf Hf O O Al O O O O O O O Tc O Tc Al O O Tc O Tc Al O O O O O Al O O", "tags": "0011100001111100010101111001100101010111011010111111001101100000000000111122222221121211112122221211111121212222222221211112222111221212111121111111111111111111111111111111", "positions_angstrom": [[10.264, 2.8, 5.724], [2.263, 7.018, 7.268], [4.286, 5.34, 13.209], [7.17, 10.455, 12.48], [3.992, 6.889, 11.2], [3.798, 2.827, 8.513], [10.419, 5.594, 7.764], [8.931, 3.667, 6.232], [3.517, 6.931, 6.265], [4.868, 6.688, 12.577], [4.556, 1.232, 10.408], [3.599, 2.514, 10.122], [7.971, 4.136, 12.016], [4.09, 9.154, 10.127], [2.628, 7.058, 8.849], [5.298, 7.05, 8.089], [6.586, 6.3, 8.681], [8.291, 9.34, 12.866], [7.691, 7.498, 8.746], [8.781, 6.43, 10.877], [1.378, 5.684, 7.085], [8.579, 8.396, 14.156], [4.922, 9.452, 14.286], [8.943, 2.468, 10.121], [10.26, 2.644, 12.271], [4.754, 1.205, 6.572], [3.985, 2.627, 6.909], [6.473, 10.049, 11.066], [1.601, 1.607, 13.369], [5.816, 10.239, 8.542], [1.142, 0.468, 6.354], [4.864, 8.022, 13.459], [9.658, 3.0, 8.794], [3.603, 10.284, 13.927], [2.437, 2.69, 6.36], [2.077, 2.095, 10.66], [10.167, 6.987, 8.54], [7.469, 5.601, 11.365], [3.933, 3.802, 11.041], [6.108, 10.426, 13.664], [7.506, 3.908, 5.446], [1.707, 8.413, 10.821], [5.228, 10.295, 10.067], [3.308, 9.922, 7.664], [8.295, 5.583, 16.397], [5.055, 7.336, 6.502], [0.613, 9.474, 10.254], [9.06, 7.455, 9.627], [6.495, 5.501, 10.082], [7.853, 1.449, 12.31], [9.615, 8.844, 10.199], [3.593, 3.979, 12.672], [1.452, 8.335, 6.76], [1.031, 9.946, 8.76], [3.13, 7.852, 10.221], [0.448, 0.215, 11.296], [5.306, 8.948, 6.278], [2.016, 4.123, 12.976], [6.506, 6.307, 12.457], [5.923, 6.235, 5.636], [10.247, 4.506, 8.946], [1.723, 9.815, 7.339], [6.281, 4.722, 6.208], [6.855, 5.044, 7.697], [4.933, 3.802, 6.28], [8.547, 2.899, 7.615], [9.44, 5.187, 6.542], [0.447, 2.175, 8.209], [0.943, 2.064, 6.639], [4.836, 10.209, 7.236], [1.08, 1.586, 11.83], [8.685, 2.667, 11.696], [4.101, 5.146, 21.91], [7.867, 4.94, 14.669], [0.577, 6.36, 25.49], [0.572, 8.802, 25.552], [9.326, 2.414, 25.129], [2.322, 6.409, 23.532], [4.072, 6.359, 25.489], [2.323, 1.162, 23.548], [2.322, 7.655, 25.121], [6.519, 5.125, 17.32], [9.636, 8.18, 20.599], [9.323, 9.134, 23.739], [1.008, 8.612, 18.266], [5.825, 2.414, 25.129], [4.017, 10.356, 21.971], [5.797, 1.176, 21.42], [2.043, 8.27, 20.931], [2.54, 6.334, 21.3], [5.82, 6.413, 23.531], [2.128, 9.221, 15.824], [0.576, 4.997, 24.014], [2.323, 3.88, 23.732], [7.574, 8.802, 25.554], [0.574, 3.559, 25.548], [7.638, 10.478, 21.899], [9.323, 7.658, 25.122], [9.321, 0.085, 19.817], [2.871, 6.836, 16.927], [3.199, 1.95, 15.853], [10.122, 4.878, 13.996], [7.665, 8.576, 15.403], [9.169, 1.32, 21.39], [4.074, 10.248, 24.03], [9.51, 2.92, 20.326], [9.326, 6.41, 23.535], [7.701, 9.202, 19.989], [7.575, 10.25, 24.032], [5.825, 3.884, 23.734], [7.575, 1.117, 25.507], [2.324, 2.412, 25.13], [0.574, 10.249, 24.03], [9.327, 3.88, 23.73], [7.577, 4.996, 24.011], [0.577, 1.115, 25.506], [4.072, 8.8, 25.55], [9.109, 6.419, 21.381], [4.075, 1.114, 25.505], [7.249, 2.361, 20.794], [4.409, 7.323, 20.64], [0.531, 5.534, 21.761], [6.459, 4.848, 19.526], [5.825, 9.138, 23.742], [7.577, 3.559, 25.544], [5.824, 1.166, 23.548], [5.823, 7.656, 25.121], [10.213, 8.45, 14.425], [0.596, 9.494, 20.133], [2.34, 0.15, 19.917], [4.073, 4.996, 24.013], [2.323, 9.135, 23.739], [7.596, 5.084, 21.936], [9.324, 1.161, 23.549], [8.396, 3.065, 15.341], [7.572, 6.362, 25.485], [4.25, 2.305, 21.087], [0.567, 4.256, 19.856], [0.503, 0.216, 21.845], [3.748, 9.123, 18.215], [4.073, 3.557, 25.546], [3.901, 9.223, 20.275], [2.503, 1.478, 21.446], [5.863, 5.912, 21.136], [0.079, 3.722, 17.898], [0.488, 6.42, 16.083], [3.238, 1.428, 14.117], [8.707, 6.763, 13.796], [2.082, 5.518, 19.618], [6.128, 4.674, 15.378], [4.549, 4.04, 17.415], [1.398, 2.993, 21.125], [1.611, 6.737, 13.63], [7.232, 7.438, 20.916], [0.174, 6.623, 14.459], [5.956, 6.919, 17.323], [3.762, 2.51, 17.442], [6.503, 8.479, 16.726], [4.179, 2.662, 13.373], [2.444, 2.626, 18.496], [2.453, 8.418, 17.252], [5.14, 9.203, 15.848], [9.506, 2.848, 16.777], [7.972, 3.77, 19.777], [4.859, 1.402, 18.055], [8.019, 3.407, 17.945], [7.36, 9.066, 18.146], [0.386, 2.928, 15.513], [9.212, 5.268, 19.783], [0.694, 3.394, 13.826], [9.555, 1.232, 17.162], [5.776, 10.076, 20.138]]}, "structure_after_r2SCAN": {"cell_angstrom": [10.5, 10.5, 31.0], "elements": "O Si O Si O O Si Si O Si O Si O O O O Si O O O O Si Si O O O Si O O O O O Si O O O O Si O O O O Si O O Si Si Si O O O Si O O Si O O O O O O Si Si O O O O O Si Si Si Si O Hf O O Hf O O O Hf Hf O O O Hf O Hf O Hf O O Hf O O O O Hf O O O O O Hf Hf O O Hf Hf O O Hf Hf O Hf O O Hf O O O O O O O O Hf O Hf O Hf O O O O O O Hf O O O Hf Hf Hf O O Al O O O O O O O Tc O Tc Al O O Tc O Tc Al O O O O O Al O O", "tags": "0011100001111100010101111001100101010111011010111111001101100000000000111122222221121211112122221211111121212222222221211112222111221212111121111111111111111111111111111111", "positions_angstrom": [[10.264, 2.8, 5.724], [2.263, 7.018, 7.268], [4.285, 5.351, 13.212], [7.209, 10.458, 12.437], [4.022, 6.877, 11.183], [3.798, 2.827, 8.513], [10.419, 5.594, 7.764], [8.931, 3.667, 6.232], [3.517, 6.931, 6.265], [4.881, 6.688, 12.575], [4.582, 1.213, 10.409], [3.641, 2.502, 10.115], [7.996, 4.127, 11.972], [4.112, 9.14, 10.123], [2.628, 7.058, 8.849], [5.298, 7.05, 8.089], [6.586, 6.3, 8.681], [8.368, 9.379, 12.793], [7.691, 7.498, 8.746], [8.786, 6.409, 10.846], [1.378, 5.684, 7.085], [8.678, 8.398, 14.045], [4.983, 9.464, 14.277], [8.933, 2.449, 10.096], [10.299, 2.628, 12.197], [4.754, 1.205, 6.572], [3.985, 2.627, 6.909], [6.515, 10.028, 11.029], [1.656, 1.591, 13.296], [5.816, 10.239, 8.542], [1.142, 0.468, 6.354], [4.914, 8.035, 13.429], [9.658, 3.0, 8.794], [3.645, 10.288, 13.978], [2.437, 2.69, 6.36], [2.11, 2.093, 10.606], [10.167, 6.987, 8.54], [7.476, 5.59, 11.342], [4.038, 3.761, 11.043], [6.141, 10.432, 13.603], [7.506, 3.908, 5.446], [1.728, 8.417, 10.812], [5.247, 10.28, 10.066], [3.308, 9.922, 7.664], [8.358, 5.571, 16.221], [5.055, 7.336, 6.502], [0.624, 9.46, 10.246], [9.062, 7.454, 9.619], [6.486, 5.501, 10.076], [7.867, 1.457, 12.278], [9.626, 8.832, 10.201], [3.642, 3.972, 12.653], [1.452, 8.335, 6.76], [1.031, 9.946, 8.76], [3.146, 7.843, 10.22], [0.466, 0.212, 11.262], [5.306, 8.948, 6.278], [2.052, 4.122, 12.813], [6.517, 6.267, 12.453], [5.923, 6.235, 5.636], [10.247, 4.506, 8.946], [1.723, 9.815, 7.339], [6.281, 4.722, 6.208], [6.855, 5.044, 7.697], [4.933, 3.802, 6.28], [8.547, 2.899, 7.615], [9.44, 5.187, 6.542], [0.447, 2.175, 8.209], [0.943, 2.064, 6.639], [4.836, 10.209, 7.236], [1.125, 1.571, 11.776], [8.712, 2.658, 11.671], [4.272, 4.919, 21.697], [7.916, 4.94, 14.505], [0.741, 6.135, 25.264], [0.736, 8.576, 25.326], [9.49, 2.188, 24.903], [2.486, 6.184, 23.305], [4.236, 6.134, 25.262], [2.488, 0.936, 23.321], [2.486, 7.43, 24.894], [6.583, 5.048, 17.158], [9.803, 7.912, 20.341], [9.487, 8.909, 23.512], [1.122, 8.317, 17.965], [5.989, 2.188, 24.903], [4.123, 10.136, 21.745], [5.953, 1.016, 21.207], [2.208, 7.993, 20.644], [2.702, 6.083, 21.093], [5.984, 6.188, 23.305], [2.55, 8.431, 15.528], [0.74, 4.771, 23.787], [2.487, 3.654, 23.506], [7.738, 8.577, 25.328], [0.738, 3.333, 25.322], [7.85, 10.342, 21.654], [9.487, 7.432, 24.896], [9.547, -0.145, 19.614], [2.984, 6.25, 17.12], [3.12, 1.889, 15.886], [10.151, 4.898, 13.714], [7.798, 8.541, 15.309], [9.486, 1.174, 21.114], [4.238, 10.023, 23.804], [9.567, 2.551, 19.706], [9.49, 6.184, 23.309], [7.902, 9.027, 19.873], [7.739, 10.024, 23.806], [5.989, 3.659, 23.508], [7.739, 0.891, 25.28], [2.488, 2.186, 24.904], [0.738, 10.023, 23.804], [9.491, 3.654, 23.504], [7.741, 4.771, 23.785], [0.741, 0.889, 25.28], [4.236, 8.575, 25.324], [9.252, 6.2, 21.193], [4.239, 0.889, 25.279], [7.379, 2.244, 20.629], [4.566, 7.112, 20.453], [0.68, 5.228, 21.563], [6.583, 4.699, 19.324], [5.989, 8.913, 23.516], [7.741, 3.333, 25.318], [5.988, 0.94, 23.321], [5.987, 7.431, 24.894], [10.324, 8.42, 14.282], [0.763, 9.215, 19.876], [2.495, -0.1, 19.662], [4.237, 4.77, 23.787], [2.487, 8.909, 23.513], [7.743, 4.884, 21.736], [9.489, 0.935, 23.323], [8.543, 3.077, 15.064], [7.736, 6.136, 25.258], [4.309, 2.079, 20.908], [0.65, 3.923, 19.767], [0.696, -0.164, 21.639], [3.868, 8.717, 18.0], [4.237, 3.332, 25.32], [4.077, 9.0, 20.051], [2.593, 1.19, 21.233], [6.019, 5.736, 20.975], [0.117, 3.844, 17.656], [0.822, 6.295, 15.664], [3.241, 1.424, 14.135], [8.772, 6.792, 13.615], [2.24, 5.102, 19.511], [6.195, 4.577, 15.241], [4.613, 3.827, 17.399], [1.043, 2.435, 21.134], [1.568, 6.729, 13.084], [7.409, 7.254, 20.778], [0.273, 6.605, 14.118], [6.035, 6.855, 17.153], [3.687, 2.387, 17.482], [6.645, 8.416, 16.633], [4.182, 2.678, 13.428], [2.354, 2.554, 18.553], [2.613, 7.878, 17.106], [5.319, 9.232, 15.808], [9.606, 2.907, 16.569], [8.058, 3.553, 19.495], [4.697, 1.188, 18.062], [8.035, 3.354, 17.633], [7.545, 8.926, 18.03], [0.522, 3.005, 15.337], [9.344, 4.976, 19.649], [0.742, 3.426, 13.677], [9.728, 1.303, 16.975], [5.929, 9.885, 19.967]]}, "run_times": ["melt and quench of 2 cells with the learned potential PET-MAD, 64 runs (172 atoms): 3,551 to 6,414 s each on 4 vCPUs (AMD EPYC, Intel Xeon).", "r²SCAN relaxation, 128 runs (172 atoms): 168 to 1,793 s each on 16 vCPUs (AMD EPYC, Intel Xeon).", "HSE06 single point, 2 runs (172 atoms): 1,101 to 1,253 s each on 16 vCPUs (AMD EPYC, Intel Xeon)."]}